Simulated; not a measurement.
{"formula": "Zr5AuIn4", "space_group": "P4/mmm", "property": "plasma frequency and Fermi velocity", "method": {"name": "r²SCAN", "program": "The DFT code and BoltzTraP2 26.3.1", "known_error": "In our tests on 28 metals, its plasma frequencies missed the measured ones by 13% in the median and were mostly too high, most of all in the magnets Fe and FeSn, at 1.7 and 2.6 times the measured."}, "notes": ["BoltzTraP2 interpolated the bands from 108 irreducible k-points. The sums over the Fermi surface are at 300 K, without spin–orbit coupling. The plasma frequency is Drude's, unscreened. All electrons are taken to have one mean free path λ, which isn't calculated. Correlations that make electrons heavier are left out."], "values": {"plasma_frequency_eV": 4.02, "rms_fermi_velocity_1e5_m_per_s": 5.01, "resistivity_times_mean_free_path_1e-16_ohm_m2": 16.2, "lowest_plasma_frequency_eV": 2.75, "highest_plasma_frequency_eV": 4.52, "resistivity_times_mean_free_path_along_best_axis_1e-16_ohm_m2": 12.9, "resistivity_times_mean_free_path_along_worst_axis_1e-16_ohm_m2": 33.3}, "structure": {"cell": {"a": 3.142, "c": 21.702}, "sites": [["Zr", "1a", 0, 0, 0], ["Zr", "2g", 0, 0, 0.205], ["Zr", "2g", 0, 0, 0.409], ["Au", "1d", 0.5, 0.5, 0.5], ["In", "2h", 0.5, 0.5, 0.1024], ["In", "2h", 0.5, 0.5, 0.307]], "relaxed_in": "r²SCAN", "starting_structure": "a calculated one from the Alexandria database"}, "ground_state": {"method": "r²SCAN", "program": "dft", "energy_above_hull_meV_per_atom": 7, "magnetic_order": "none"}, "notes_on_the_results": {"notes": ["The plasma frequency is 4.52 eV in the ab plane and 2.75 along c, with a root mean square of 4.02. On their own k-mesh, these sums have 0.53 states per eV and atom at the Fermi level.", "The resistivity times λ is 12.9 × 10⁻¹⁶ Ω m² in the ab plane and 33.3 along c, with a harmonic mean of 16.2."]}, "run_times": {"this_property": ["r²SCAN single point with band energies (10 atoms, 200 k-points, bands at 63 k-points): 21 s on 4 vCPUs (AMD EPYC).", "r²SCAN single point with band energies, 2 runs (10 atoms, 200 k-points): 7 s (bands at 108 k-points) and 18 s (bands at 320 k-points) on 16 vCPUs (AMD EPYC).", "BoltzTraP2, band interpolation and Boltzmann transport, 2 runs (10 atoms, 10 bands): 6 s (63 irreducible k-points) and 7 s (108 irreducible k-points) on 4 vCPUs (AMD EPYC).", "Together these used 8.9 vCPU-minutes."]}}